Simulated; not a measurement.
{"formula": "C12H12CdCl2N2O2", "space_group": "P-1", "property": "Seebeck coefficient against doping and temperature", "of": {"carriers": "electrons"}, "method": {"name": "Boltzmann equation at a constant relaxation time, on HSE06's bands with spin–orbit coupling, as our own script fitted them to its levels and r²SCAN's", "program": "The DFT code and BoltzTraP2 26.3.1", "known_error": "In our only tests with gaps over 1 eV in r²SCAN, on three oxides and TiCoSb, whose gaps reach 2.2 eV, it fell short of all 14 measured coefficients, typically by a third. Our checks add no k-points between the lines that a note describes, so a value can occasionally be off by several times what they show, above all where many bands cross near an edge, as in a supercell."}, "notes": ["Each mass is that of one parabolic band with as many electrons and the same conductivity or Seebeck coefficient.", "The values without an axis are for grains of all orientations side by side. In so low a symmetry the axes are the conductivity's principal ones, which are found anew at each doping and temperature.", "While one sign of carrier conducts, the coefficient depends on how the relaxation time changes with energy, and not on its length. The second set of values has scattering in proportion to the density of states, which in doped crystals missed measurements by more, nearly always falling short, and sometimes had the wrong sign.", "The highest power factor is sought among the dopings of 10¹⁷ to 10²¹ per cm³ that give the coefficient the carriers' own sign, and leave the Fermi level within 0.5 eV of the gap.", "Doping only moves the Fermi level in the static crystal's bands, which is crude at 10²¹ per cm³. Phonon drag and polarons are left out, and whether the crystal can be so doped or so heated isn't calculated.", "The remaining notes are on the crystal's structure and ground state.", "The gap in r²SCAN+rVV10 is typically 20 to 30% too narrow, by our tests."], "values": {"net_doping_per_cm3": [1e+18, 1e+19, 1e+20, 1e+21], "seebeck_coefficient_microvolt_per_K": {"300 K": [-605, -407, -217, -55], "600 K": [-677, -479, -282, -88], "900 K": [-706, -508, -309, -107]}, "seebeck_coefficient_with_scattering_by_density_of_states_microvolt_per_K": {"300 K": [-546, -349, -163, -69], "600 K": [-651, -453, -260, -95], "900 K": [-695, -497, -300, -108]}, "seebeck_coefficient_by_axis_microvolt_per_K": {"best conducting": {"300 K": [-623, -426, -236, -66], "600 K": [-692, -494, -296, -95], "900 K": [-714, -516, -317, -109]}, "second": {"300 K": [-569, -371, -177, -3], "600 K": [-634, -435, -238, -58], "900 K": [-679, -481, -284, -111]}, "third": {"300 K": [-574, -376, -180, 1], "600 K": [-632, -433, -235, -38], "900 K": [-667, -468, -270, -71]}}, "conductivity_over_relaxation_time_1e18_per_ohm_m_s": {"300 K": [0.011, 0.11, 1.1, 7.3], "600 K": [0.0084, 0.084, 0.82, 6.4], "900 K": [0.007, 0.07, 0.68, 5.6]}, "conductivity_over_relaxation_time_by_axis_1e18_per_ohm_m_s": {"best conducting": {"300 K": [0.022, 0.22, 2.1, 18], "600 K": [0.019, 0.19, 1.9, 16], "900 K": [0.017, 0.17, 1.6, 14]}, "second": {"300 K": [0.0082, 0.081, 0.71, 2.4], "600 K": [0.0044, 0.044, 0.4, 2.1], "900 K": [0.0031, 0.03, 0.29, 1.9]}, "third": {"300 K": [0.0037, 0.036, 0.32, 1.1], "600 K": [0.002, 0.02, 0.18, 0.91], "900 K": [0.0014, 0.013, 0.13, 0.77]}}, "fermi_level_above_the_conduction_band_bottom_eV": {"300 K": [-0.12, -0.06, 0.01, 0.12], "600 K": [-0.3, -0.18, -0.06, 0.11], "900 K": [-0.49, -0.31, -0.13, 0.1]}, "conductivity_mass_in_electron_masses": {"300 K": [2.5, 2.5, 2.7, 3.9], "600 K": [3.3, 3.3, 3.4, 4.4], "900 K": [4.0, 4.0, 4.1, 5.0]}, "seebeck_mass_in_electron_masses": {"300 K": [2.4, 2.4, 2.4, 1.9], "600 K": [2.1, 2.1, 2.0, 1.6], "900 K": [1.7, 1.7, 1.7, 1.3]}, "highest_power_factor_over_relaxation_time_1e10_W_per_m_K2_s": {"300 K": 5.4, "600 K": 8.3, "900 K": 9.1}, "doping_at_that_power_factor_per_cm3": {"300 K": 2e+20, "600 K": 3e+20, "900 K": 4e+20}, "seebeck_coefficient_at_that_power_factor_microvolt_per_K": {"300 K": -162, "600 K": -185, "900 K": -193}, "gap_of_these_bands_eV": 3.65}, "structure": {"cell": {"a": 3.853, "b": 7.893, "c": 9.94, "alpha": 84.09, "beta": 82.65, "gamma": 83.68}, "sites": [["N", "2i", 0.0152, 0.2154, 0.8044], ["H", "2i", 0.0288, 0.6018, 0.0533], ["H", "2i", 0.0793, 0.9075, 0.6972], ["H", "2i", 0.1955, 0.5969, 0.766], ["H", "2i", 0.184, 0.41, 0.3173], ["H", "2i", 0.4068, 0.6062, 0.1332], ["H", "2i", 0.3437, 0.7023, 0.5309], ["Cd", "1a", 0, 0, 0], ["C", "2i", 0.0201, 0.5129, 0.7345], ["C", "2i", 0.1206, 0.6152, 0.1507], ["C", "2i", 0.1922, 0.2409, 0.6866], ["C", "2i", 0.2687, 0.9464, 0.6127], ["C", "2i", 0.3564, 0.1147, 0.5943], ["C", "2i", 0.4128, 0.8327, 0.519], ["O", "2i", 0.2223, 0.4048, 0.6365], ["Cl", "2i", 0.4186, 0.178, 0.1001]], "relaxed_in": "r²SCAN+rVV10", "starting_structure": "a measured one from the Crystallography Open Database"}, "ground_state": {"method": "r²SCAN+rVV10", "program": "dft", "energy_above_hull_meV_per_atom": 215, "magnetic_order": "none"}, "notes_on_the_results": {"notes": ["The bands are r²SCAN's, corrected by a fit to HSE06's own levels at 41 k-points. Near the edges the fit misses a point that is left out of it by about 4 meV, on average.", "The bands have a gap of 3.65 eV, against a gap of 2.89 eV in r²SCAN with spin–orbit coupling.", "Within 0.3 eV of their bottom, the conduction bands have minima at the zone-boundary point k = (0, 0, 0.5) (one valley). Here k is in the reciprocal axes of the conventional cell. Valleys with a barrier of under 15 meV between them count as one. Where two bands cross, the interpolation can make the crossing look like a valley.", "The sums count the calculated bands' states within 1.2 eV of the band edges, with BoltzTraP2's limit on the Fermi function's argument (fd._FD_XMAX) set to 60. For the second set, our script finds the mean squared velocity at each energy in bins of 0.005 meV, on up to eight randomly shifted k-meshes.", "BoltzTraP2 interpolated the bands from 621 k-points that symmetry leaves distinct, and misses further points near the edges by about 1 meV. The crystal's lattice planes lie up to 9.8 Å apart, so each k-point near a band edge was put on a line of 12 across the zone, at right angles to those planes. As a check, the sums were repeated with lines of half as many, and with a Fourier series that is smoother from one line to the next, each time with other random shifts. That changes the given tables of Seebeck coefficients and conductivities by 1% or less, with a coefficient's size taken as at least 86 μV/K and at most 500."]}, "run_times": {"this_property": ["r²SCAN single point, 2 runs (31 atoms): 6 s (36 k-points) and 13 s (144 k-points) on 16 vCPUs (AMD EPYC).", "r²SCAN single point with band energies, 3 runs (31 atoms, 36 k-points): from 7 s (bands at 15 k-points) to 15 s (bands at 129 k-points) on 16 vCPUs (AMD EPYC), summing to 31 s.", "r²SCAN+SOC single point with band energies, 4 runs (31 atoms, 36 k-points): from 17 s (bands at 11 k-points) to 44 s (bands at 91 k-points) on 16 vCPUs (AMD EPYC), summing to 2.4 min.", "Gaussian-process model of a hybrid's correction to the bands, 3 runs: 1 to 2 s each on 4 vCPUs (Intel Xeon), summing to 5 s.", "HSE06+SOC single point with band energies, 2 runs (31 atoms, 20 k-points, light settings): 99 s (bands at 12 k-points) and 1.9 min (bands at 18 k-points) on 16 vCPUs (AMD EPYC).", "r²SCAN+SOC single point with band energies, 4 runs (31 atoms, 36 k-points): from 55 s (bands at 110 k-points) to 3.0 min (bands at 109 k-points) on 16 vCPUs (Intel Xeon), summing to 8.6 min.", "BoltzTraP2, band interpolation and Boltzmann transport, 3 runs (31 atoms, 8 bands): from 12 s (312 irreducible k-points) to 17 s (621 irreducible k-points) on 4 vCPUs (AMD EPYC), summing to 41 s.", "BoltzTraP2, band interpolation and search for valleys (31 atoms, 8 bands, 190 irreducible k-points): 2 s on 4 vCPUs (AMD EPYC).", "Together these used 4.1 vCPU-hours."]}}